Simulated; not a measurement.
{"formula": "Ag2InBSe4", "space_group": "I-4", "property": "electronic permittivity and Born charges", "method": {"name": "HSE06 perturbation theory, with the ions held, on the structure from r²SCAN", "program": "dft", "known_error": "In our tests of HSE06 on 19 crystals without moments, the electronic permittivity was typically 2% from the measured one, and at worst 35% too low."}, "notes": ["The indices and the reflectance, at normal incidence, hold well below the gap and above the vibrations, and the polarisability is by Clausius and Mossotti's relation. A single permittivity is a mean over directions, and the single index and the reflectance follow from the mean electronic permittivity. The principal indices are listed lowest first, and the birefringence is their spread.", "Tensors have x along a and y in the plane of a and b, and a Born tensor is that of the atom at its site's listed position, with a row for each direction of the field. An element's sites are numbered in the structure's order.", "The structure's stability wasn't tested in HSE06.", "The remaining notes are on the crystal's structure and ground state.", "r²SCAN puts Cu's and Ag's filled d levels too high, so such a compound's gap is typically 0.6 to 1.1 eV too narrow, and can close."], "caution": "Some of these results are doubtful; see the notes after them.", "structure": {"cell": {"a": 5.929, "c": 10.691}, "sites": [["Ag", "2a", 0, 0, 0], ["Ag", "2c", 0, 0.5, 0.25], ["In", "2b", 0, 0, 0.5], ["B", "2d", 0, 0.5, 0.75], ["Se", "8g", 0.2073, 0.2938, 0.8573]], "relaxed_in": "r²SCAN", "starting_structure": "a calculated one, made by putting other elements into a structure from the Materials Project or the Crystallography Open Database and relaxing it with the learned potential PET-OMat"}, "values": {"electronic_permittivity": 7.35, "refractive_index": 2.71, "principal_refractive_indices": [2.699, 2.718, 2.718], "birefringence": 0.019, "reflectance_below_the_gap": 0.213, "electronic_polarisability_Å3_per_formula_unit": 30.5, "electronic_permittivity_tensor": [[7.39, 0, 0], [0, 7.39, 0], [0, 0, 7.29]], "born_charges_e": [{"site": "Ag1", "mean": 1.18, "tensor": [[1.2, 0.09, 0], [-0.09, 1.2, 0], [0, 0, 1.14]]}, {"site": "Ag2", "mean": 1.24, "tensor": [[1.48, 0.03, 0], [-0.03, 1.48, 0], [0, 0, 0.77]]}, {"site": "In", "mean": 2.95, "tensor": [[2.83, 0.21, 0], [-0.21, 2.83, 0], [0, 0, 3.19]]}, {"site": "B", "mean": 1.71, "tensor": [[1.79, -0.49, 0], [0.49, 1.79, 0], [0, 0, 1.55]]}, {"site": "Se", "mean": -1.77, "tensor": [[-1.91, 0.29, -0.63], [0.21, -1.74, 0.32], [-0.44, 0.29, -1.66]]}]}, "ground_state": {"method": "r²SCAN", "program": "dft", "energy_above_hull_meV_per_atom": 32, "magnetic_order": "none"}, "notes_on_the_results": {"notes": ["Where the gap without exact exchange is narrow or closed, as it is here, HSE06's electronic permittivity can be far off."]}, "run_times": {"this_property": ["HSE06 single point (8 atoms, 4×4×4 k-mesh): 27 s on 16 vCPUs (AMD EPYC).", "HSE06 DFPT permittivity and Born charges with their ground state (8 atoms, 4×4×4 k-mesh, 6×6×6 k-mesh for the field's response in a reduced basis, 8×8×8 k-mesh for the sum of the electric susceptibility, 2×2×2 k-mesh for the exact exchange in that response): 10 min on 32 vCPUs (AMD EPYC).", "Together these used 5.5 vCPU-hours."]}}